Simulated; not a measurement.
{"formula": "HfSnS4", "space_group": "C2/m", "property": "electric field gradients and quadrupole couplings", "method": {"name": "r²SCAN+rVV10", "program": "dft", "known_error": "In our tests on 74 crystals, 83 quadrupole couplings of various elements lay typically 10% from the measured ones, and within 25% four times in five, though small ones can be far off."}, "notes": ["The gradients are for atoms at rest. Vzz is the tensor's principal value of largest size. A coupling is the size of eQVzz/h, for the isotope's tabulated quadrupole moment Q (Stone, IAEA, INDC(NDS)-0833, 2021). A site's number counts its element's sites in the structure's order.", "Spin–orbit coupling is left out, which can move the gradients at and beside Hf and Sn. In our tests it moved some heavy elements' by next to nothing, and Bi's in Bi₂Se₃ by over half."], "caution": "The crystal's structure or ground state is in some doubt; see the notes after the results.", "values": {"sites": {"Hf": {"Vzz_1e21_V_per_m2": 9.03, "asymmetry": 0.23, "isotope": "177Hf", "quadrupole_coupling_size_MHz": 735, "highest_NQR_line_MHz": 157}, "Sn": {"Vzz_1e21_V_per_m2": 4.75, "asymmetry": 0.1}, "S1": {"Vzz_1e21_V_per_m2": -8.61, "asymmetry": 0.53, "Vzz_axis": "towards a neighbouring Hf", "isotope": "33S", "quadrupole_coupling_size_MHz": 14.5, "highest_NQR_line_MHz": 7.56}, "S2": {"Vzz_1e21_V_per_m2": 6.94, "asymmetry": 0.19, "Vzz_axis": "towards a neighbouring Sn", "isotope": "33S", "quadrupole_coupling_size_MHz": 11.7, "highest_NQR_line_MHz": 5.86}}}, "structure": {"cell": {"a": 13.392, "b": 3.637, "c": 6.375, "beta": 117.42}, "sites": [["Hf", "2a", 0, 0, 0], ["Sn", "2d", 0, 0.5, 0.5], ["S", "4i", 0.1224, 0, 0.4545], ["S", "4i", 0.3781, 0, 0.0427]], "relaxed_in": "r²SCAN+rVV10", "starting_structure": "a calculated one from the Alexandria database"}, "ground_state": {"method": "r²SCAN+rVV10", "program": "dft", "energy_above_hull_meV_per_atom": 61, "magnetic_order": "none"}, "notes_on_the_results": {"notes": ["By Löwdin's projections, S1's p orbital along the axis of Vzz holds 1.68 electrons, and the two across it 1.46 each on average; S2's p orbital along the axis of Vzz holds 1.43 electrons, and the two across it 1.60 each on average. These counts move charge from anions to cations, so they compare only between sites with like neighbours, and to about 0.03 electron. In our tests such counts followed large changes of a gradient, but not always those of about 10%.", "The remaining notes are on the crystal's structure and ground state.", "In r²SCAN+rVV10, a gap as narrow as this crystal's is often half the real one, or less."]}, "run_times": {"this_property": ["r²SCAN+rVV10 single point with electric field gradients (6 atoms, 288 k-points): 16 s on 4 vCPUs (AMD EPYC).", "r²SCAN+rVV10 single point (6 atoms, 288 k-points): 20 s on 4 vCPUs (AMD EPYC).", "Together these used 2.4 vCPU-minutes."]}}